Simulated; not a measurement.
{"formula": "Cd2Cr3O8", "space_group": "P-1", "property": "refractive index and optical absorption", "method": {"name": "r²SCAN+U by independent particles, moved to HSE06's gap, without excitons, local fields, phonons or spin–orbit coupling", "program": "dft", "known_error": "We have no test on magnets, and in our tests on 54 other crystals with direct gaps over 1.2 eV, it missed the refractive index measured below the gap by 3% on average."}, "notes": ["HSE06 can hold up moments and open a false gap in a compound that is really a metal, as many with one d electron or a mixed valence are.", "The onsets share the error of HSE06's gap. In our tests on 44 magnetic insulators of 3d metals, HSE06 missed the measured gap, mostly an edge of absorption, by 0.7 eV on average, and was usually too wide.", "Coordinates of k are in the reciprocal axes of the conventional cell.", "The remaining notes are on the crystal's structure and ground state.", "r²SCAN+U can choose the wrong magnetic order, or give one to a crystal that really has none.", "With a U, an order of the d orbitals can distort a crystal far more than it really does."], "caution": "Some of these results are doubtful; see the notes after them.", "structure": {"cell": {"a": 4.989, "b": 5.892, "c": 6.169, "alpha": 116.93, "beta": 109.55, "gamma": 90.57}, "sites": [["Cd", "2i", 0.1749, 0.716, 0.4377], ["Cr", "1a", 0, 0, 0], ["Cr", "2i", 0.4905, 0.7412, 0.0062], ["O", "2i", 0.0993, 0.1306, 0.8086], ["O", "2i", 0.1043, 0.68, 0.7903], ["O", "2i", 0.4178, 0.0949, 0.2002], ["O", "2i", 0.4627, 0.6078, 0.2069]], "relaxed_in": "r²SCAN+U (U = 1 eV on Cr)", "starting_structure": "a calculated one from the Open Quantum Materials Database"}, "values": {"refractive_index_at_long_wavelengths": 2.43, "electronic_permittivity": 5.96, "refractive_index_at_589_nm": 3.03, "refractive_index_at_589_nm_by_polarisation": {"at 48° from c": 2.52, "at 22° from a": 2.97, "at 27° from b": 3.59}, "birefringence_at_long_wavelengths": 0.441, "birefringence_at_589_nm": 1.076, "abbe_number": null, "onset_of_direct_absorption_at_1_per_μm_eV": 2.03, "onset_above_band_gap_eV": 0.07, "onset_of_direct_absorption_at_10_per_μm_eV": 2.2, "direct_absorption_at_589_nm_per_μm": 5.2, "efficiency_of_an_ideal_solar_cell_0.5_μm_thick_by_direct_absorption_percent": 21.1}, "ground_state": {"method": "r²SCAN+U", "program": "dft", "energy_above_hull_meV_per_atom": 57, "magnetic_order": "ferromagnetic"}, "notes_on_the_results": {"notes": ["Every transition is moved up by 1.45 eV, which makes the least direct gap 2.03 eV, as in HSE06. The band gap in HSE06 is 1.96 eV, and without phonons nothing is absorbed between the two.", "The transition across r²SCAN+U's least direct gap, at a point near k = (−0.45, 0.05, 0.07), is weak: its Kane energy 2|p|²/m is 0.08 eV, as a mean over polarisations. No transition at that point up to 3.0 eV higher has a mean Kane energy of 1 eV.", "Some polarisation reaches 1 per μm at 2.03 eV, and at 2.14 eV all of them do, a spread of 0.11 eV. The first polarisation lies at 26° from c and the last at 45° from a, 89° apart.", "Up to 9 eV, the mean ε₂, smoothed by 0.1 eV, has peaks of 4.7 at 2.6 eV and 6.6 at 7.0 eV.", "Light of 589 nm lies above the direct gap, so the index there is the real part of a complex one, which we haven't tested and which can change fast with the wavelength. The mean index rises by 0.1181 from 656 to 486 nm, for an Abbe number of 17.2, which doesn't count, since the crystal absorbs at or near those wavelengths.", "The mean indices, the absorption, its onsets and the efficiency are from n and k averaged over the three principal polarisations, whose permittivities are the eigenvalues of the complex tensor. The electronic permittivity is the mean of those eigenvalues in the static limit, and so needn't be the mean index squared. At 589 nm the three polarisations have indices of 2.52, 2.97 and 3.59, and coefficients 4πk/λ of 1.6, 1.2 and 13 per μm. The onsets that are given for single polarisations are for linear ones, which needn't be these. Where the polarisations differ much, a real film or powder can be far from their mean, depending on its grains' size and orientation.", "Sunlight (AM1.5G) offers 15.6 mA/cm² above the band gap of 1.96 eV, of which a film 500 nm thick on a mirror, with no reflection at its front, absorbs 13.9 by direct transitions. With only the radiative loss of a perfect absorber with that gap, a film's efficiency would be 21.1%. That is as uncertain as the absorption near the edge.", "The shift exceeds the gap that it corrects, so the strength of the absorption near the edge is uncertain. Where that absorption is strong, the index is uncertain too, even at long wavelengths. In a magnet one shift for all transitions is crude, and those within an ion's own shell, which colour many such crystals, are missing.", "The remaining notes are on the crystal's structure and ground state.", "The crystal's relaxation began in space group C2/m with 13 atoms in the primitive cell, and didn't keep that symmetry.", "In our tests on oxides of tetravalent or pentavalent Cr, so narrow a gap in r²SCAN with a U was typically a quarter of HSE06's. So it may be several times too narrow, though the only one that we could set against measurement was too wide."]}, "run_times": {"this_property": ["HSE06 single point with band energies (13 atoms, 64 k-points, bands at 3 k-points, spin-polarised): 1.9 min on 16 vCPUs (Intel Xeon).", "r²SCAN+U single point with independent-particle optics (13 atoms, 288 k-points, 118 bands, k·p interpolation between the k-points, spin-polarised): 79 s on 16 vCPUs (Intel Xeon).", "r²SCAN+U single point with independent-particle optics (13 atoms, 288 k-points, 1 k-point for the optics, 32 empty bands, spin-polarised): 87 s on 16 vCPUs (Intel Xeon).", "Together these used 75 vCPU-minutes."]}}